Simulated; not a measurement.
{"formula": "Na2BeB2O5", "space_group": "C2/c", "property": "orbital make-up of the electronic states", "method": {"name": "r²SCAN, with Löwdin's projections of the states", "program": "our DFT code", "known_error": "In our tests on 61 crystals, our DFT code and VASP agreed within 0.05 eV on a centre and 1 point on a share nine times in ten, but another choice of orbitals often changes a share by 10 to 60% of itself, and typically moves a centre by 0.1 eV, or by 0.3 for an early metal's d and 0.7 for a metal's p."}, "notes": ["Our DFT code projects the states on free atoms' orbitals, made orthogonal by Löwdin's method, and our own script averages over energy, so counts and shares are approximate.", "A shell's centre is the mean energy of the middle 80% of its filled states, over all its element's atoms, and its marks are the means around their 10% and 90% points. Its count includes its share of the bonds, so a formally empty shell has one too.", "What a shell has below the lowest energy that is counted, as in the 2s bands of N, O and F, is left out, so its count can be short.", "Energies are from the valence-band top, and states are counted down to −12 eV. A shell may have gaps between its marks, so its centre is a mean and needn't be a level. Weight in a distant band can pull a mark far out, and the centre too.", "The shares of the highest filled and the lowest empty state are means over any states that are degenerate with them. Those within 0.3 eV can differ, since a flatter band nearby can outweigh that state.", "The remaining notes are on the crystal's structure and ground state.", "The gap in r²SCAN is typically 20 to 30% too narrow, by our tests."], "caution": "Some of these results are doubtful; see the notes after them.", "values": {"filled_shells": {"B 2p": {"electrons_per_atom": 1.1, "centre_eV": -4.12, "lower_mark_eV": -6.5, "upper_mark_eV": -2.2}, "O 2p": {"electrons_per_atom": 5.0, "centre_eV": -2.37, "lower_mark_eV": -5.8, "upper_mark_eV": -0.3}}, "shares_within_0.3_eV_of_the_valence_band_top_percent": {"O 2p": 97, "B 2p": 1, "the rest": 3}, "shares_within_0.3_eV_of_the_conduction_band_bottom_percent": {"O 2p": 2, "the rest": 98}, "shares_of_the_highest_filled_state_percent": {"O 2p": 97, "the rest": 3}, "shares_of_the_lowest_empty_state_percent": {"the rest": 99}}, "structure": {"cell": {"a": 5.782, "b": 8.143, "c": 8.868, "beta": 100.28}, "sites": [["Na", "8f", 0.0148, 0.1948, 0.0749], ["Be", "4e", 0, 0.7904, 0.25], ["B", "8f", 0.1652, 0.4928, 0.6768], ["O", "4e", 0, 0.4267, 0.25], ["O", "8f", 0.1559, 0.3277, 0.6588], ["O", "8f", 0.1697, 0.0888, 0.8722]], "relaxed_in": "r²SCAN", "starting_structure": "a measured one from the Crystallography Open Database"}, "ground_state": {"method": "r²SCAN", "program": "our DFT code", "energy_above_hull_meV_per_atom": 0, "magnetic_order": "none"}, "notes_on_the_results": {"notes": ["The rest of the states lies in shells that aren't named, such as most elements' outer s, or in no orbital, as between the atoms. At the conduction-band bottom it is so large that the named shells are a poor description. Most metals' empty p shells aren't projected on, so their neighbours' counts and shares take in part of that weight."]}, "run_times": {"this_property": ["Our DFT code, r²SCAN single point with density of states (20 atoms, 108 k-points, 1,008-point k-mesh for the density of states): 27 s on 16 vCPUs (AMD EPYC)."]}}